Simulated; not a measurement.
{"formula": "Rb4AgF5", "space_group": "I4", "property": "relaxed structure and formation energy", "method": {"name": "r²SCAN", "program": "dft", "known_error": "On oxides and halides in our tests, it missed measured formation enthalpies by 0.07 eV per atom and volumes by 1% on average. Its competing phases and elements may have used any of our builds. Put on one zero, their energies agreed within 0.13 meV per atom in nine of ten, but about one magnetic run in fifty ended in another state."}, "notes": ["A learned potential took the relaxation's first steps, and DFT finished it. No distortion of lower symmetry was looked for, except any that an order of spins or orbitals brings, so the crystal may be unstable against one.", "The hull is built from a list of measured and predicted phases of these elements, in the same method. Most of those were relaxed by a learned potential and then loosely by DFT, which in a few left the potential's cell as it was.", "In our tests the cohesive energies of 22 transition metals missed by 0.4 eV per atom on average, and a compound carries its elements' errors in proportion.", "A label such as F1 counts that element's sites, in the structure's order.", "The formation energy is relative to bcc Rb, fcc Ag and F₂ molecules.", "Our list of phases has no other structure of this formula, so none was compared.", "r²SCAN puts Cu's and Ag's filled d levels too high, so such a compound's gap is typically 1 to 2 eV too narrow, and can close."], "values": {"formation_energy_eV_per_atom": -2.502, "energy_above_hull_meV_per_atom": 32, "cohesive_energy_eV_per_atom": 3.53, "band_gap_eV": 3.3, "gap_is_direct": true, "least_direct_gap_eV": 3.3, "density_g_per_cm3": 4.37, "volume_Å3_per_atom": 20.7, "magnetic_order": "none", "dimensions_of_bonding": 3, "is_polar": true, "nearest_neighbours_Å": {"Ag–F": 2.47, "Rb–F": 2.69}, "neighbours": {"Rb": "6 F at 2.69 to 2.94 Å [RbF₆ octahedron, angles 80 to 95°]", "Ag": "5 F (1 at 2.47 and 4 at 2.50 Å) [AgF₅ square pyramid]", "F1": "1 Ag at 2.47 Å and 4 Rb at 2.69 Å", "F2": "1 Ag at 2.50 Å and 5 Rb at 2.76 to 2.94 Å"}, "shortest_distances_of_other_pairs_Å": {"Rb–Ag": 3.79, "Rb–Rb": 3.79}, "lowest_mixture_of_other_formulas": [{"formula": "RbF", "space_group": "Fm-3m", "share_of_atoms": 0.733, "formation_energy_eV_per_atom": -2.87, "structure_is_from": "the Materials Project"}, {"formula": "RbAgF3", "space_group": "I4/mcm", "share_of_atoms": 0.167, "formation_energy_eV_per_atom": -2.067, "structure_is_from": "the Materials Project"}, {"formula": "Ag2F", "space_group": "P-3m1", "share_of_atoms": 0.1, "formation_energy_eV_per_atom": -0.847, "structure_is_from": "the Materials Project"}], "energy_above_that_mixture_meV_per_atom": 32}, "structure": {"cell": {"a": 8.616, "c": 5.577}, "sites": [["Rb", "8c", 0.0975, 0.2957, 0], ["Ag", "2a", 0, 0, 0.4803], ["F", "2a", 0, 0, 0.0378], ["F", "8c", 0.0898, 0.2757, 0.5022]], "relaxed_in": "r²SCAN", "before_relaxation": {"source": "a calculated one from the Alexandria database", "space_group": "I4", "cell": {"a": 8.771, "c": 5.701}, "sites": [["Rb", "8c", 0.0995, 0.2951, 0], ["Ag", "2a", 0, 0, 0.4761], ["F", "2a", 0, 0, 0.039], ["F", "8c", 0.0894, 0.2778, 0.5026]]}}, "notes_on_the_results": {"notes": ["The relaxed crystal is itself among the listed phases, one from Alexandria.", "No moments survive from a start with parallel spins.", "The band gap is direct, at Γ."]}, "run_times": {"relaxation_and_ground_state": ["The learned potential PET-MAD, first guess at the structure, which DFT may not use (10 atoms): 11 s on 4 vCPUs (AMD EPYC).", "r²SCAN single point, 2 runs (10 atoms): 13 s (45 k-points, spin-polarised) and 14 s (180 k-points) on 4 vCPUs (Intel Xeon).", "r²SCAN relaxation (10 atoms, 45 k-points, 4 steps): 9 s on 4 vCPUs (Intel Xeon).", "r²SCAN single point with band energies, 2 runs (10 atoms, 45 k-points): 10 s (bands at 18 k-points) and 14 s (bands at 43 k-points) on 4 vCPUs (Intel Xeon).", "Together these used 4.7 vCPU-minutes."]}}